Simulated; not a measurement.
{"formula": "Pt2BiTe", "space_group": "P-6m2", "property": "relaxed structure and formation energy", "method": {"name": "r²SCAN", "program": "dft", "known_error": "On compounds other than oxides and halides in our tests, it missed measured formation enthalpies by 0.06 eV per atom and volumes by 1.6% on average. Its competing phases and elements may have used any of our builds. Put on one zero, their energies agreed within 0.13 meV per atom in nine of ten, but about one magnetic run in fifty ended in another state."}, "notes": ["A learned potential took the relaxation's first steps, and DFT finished it. No distortion of lower symmetry was looked for, except any that an order of spins or orbitals brings, so the crystal may be unstable against one.", "The values with spin–orbit coupling rest on a further run, with no atom moved. All the others leave it out. In our tests on four compounds of Pb, formation energies lay 0.12 eV per atom below measured enthalpies on average without the coupling, and 0.03 below with it.", "The hull is built from a list of measured and predicted phases of these elements, in the same method. Most of those were relaxed by a learned potential and then loosely by DFT, which in a few left the potential's cell as it was.", "In our tests the cohesive energies of 22 transition metals missed by 0.4 eV per atom on average, and a compound carries its elements' errors in proportion.", "Without spin–orbit coupling, which lowers free atoms of Tl, Pb, Bi and Po, the cohesive energy is too high.", "The states at the Fermi level are averaged over about 0.1 eV.", "The formation energy is relative to fcc Pt, rhombohedral Bi and trigonal Te.", "Our list of phases has no other structure of this formula, so none was compared."], "structure": {"cell": {"a": 4.324, "c": 5.555}, "sites": [["Pt", "2g", 0, 0, 0.2526], ["Bi", "1c", "1/3", "2/3", 0], ["Te", "1f", "2/3", "1/3", 0.5]], "relaxed_in": "r²SCAN", "before_relaxation": {"source": "a guess, made by putting other elements into a structure that a learned potential had relaxed, and scaling its cell", "space_group": "P-6m2", "cell": {"a": 4.308, "c": 5.737}, "sites": [["Pt", "2g", 0, 0, 0.2526], ["Bi", "1c", "1/3", "2/3", 0], ["Te", "1f", "2/3", "1/3", 0.5]]}}, "values": {"formation_energy_eV_per_atom": -0.244, "energy_above_hull_meV_per_atom": 85, "cohesive_energy_eV_per_atom": 4.22, "band_gap_eV": 0.0, "states_at_fermi_level_per_eV_per_atom": 0.57, "unenhanced_sommerfeld_coefficient_mJ_per_K2_per_mol_of_atoms": 1.35, "density_g_per_cm3": 13.42, "volume_Å3_per_atom": 22.49, "magnetic_order": "none", "formation_energy_with_spin_orbit_eV_per_atom": -0.153, "band_gap_with_spin_orbit_eV": 0.0, "states_at_fermi_level_with_spin_orbit_per_eV_per_atom": 0.6, "dimensions_of_bonding": 3, "is_polar": false, "nearest_neighbours_Å": {"Pt–Pt": 2.75, "Pt–Te": 2.85, "Pt–Bi": 2.86}, "neighbours": {"Pt": "2 Pt at 2.75 and 2.81 Å, 3 Te at 2.85 Å and 3 Bi at 2.86 Å", "Bi": "6 Pt at 2.86 Å", "Te": "6 Pt at 2.85 Å"}, "lowest_mixture_of_other_formulas": [{"formula": "PtBi", "space_group": "P6_3/mmc", "share_of_atoms": 0.5, "formation_energy_eV_per_atom": -0.277, "structure_is_from": "the Materials Project"}, {"formula": "PtTe", "space_group": "R-3m", "share_of_atoms": 0.5, "formation_energy_eV_per_atom": -0.381, "structure_is_from": "the Materials Project"}], "energy_above_that_mixture_meV_per_atom": 85}, "notes_on_the_results": {"notes": ["Through its 3 Te, Pt shares a face with 1 Pt, and corners with 12 Pt (Pt–Te–Pt 99 to 128°). That count leaves out Bi.", "No lower state came from starting with parallel spins."]}, "run_times": {"relaxation_and_ground_state": ["The learned potential PET-MAD, first guess at the structure, which DFT may not use (4 atoms): 14 s on 4 vCPUs (AMD EPYC).", "r²SCAN single point, 4 runs (4 atoms): from 6 s (448 k-points, light settings) to 9 s (448 k-points, spin-polarised, light settings) on 4 vCPUs (AMD EPYC), summing to 32 s.", "r²SCAN relaxation (4 atoms, 567 k-points, 4 steps): 10 s on 4 vCPUs (AMD EPYC).", "r²SCAN relaxation (4 atoms, 2,700 k-points, 5 steps): 12 s on 16 vCPUs (AMD EPYC).", "r²SCAN single point with band energies (4 atoms, 567 k-points, bands at 201 k-points): 13 s on 4 vCPUs (AMD EPYC).", "r²SCAN single point with density of states (4 atoms, 1,859 k-points): 17 s on 4 vCPUs (AMD EPYC).", "r²SCAN+SOC single point with density of states (4 atoms, 1,859 k-points): 25 s on 16 vCPUs (AMD EPYC).", "Together these used 16 vCPU-minutes."]}}